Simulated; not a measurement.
{"formula": "TmCd", "space_group": "Pm-3m", "property": "sound speeds, the Debye temperature, and rough estimates of the thermal conductivity", "method": {"name": "Christoffel's equation for sound, starting from the crystal as relaxed in vdW-DF3-opt2", "program": "VASP 6.6.1", "run_in": "vdW-DF3-opt2", "by_quantity": ["Debye temperature, longitudinal speed of sound, transverse speed of sound: vdW-DF3-opt2, from the elastic constants"], "in_general": "The elastic constants, from strained cells in the ground state's own method, give the speeds and the Debye temperature. Cahill's model gives the conductivity of a glass, and Slack's formula a rough one for the crystal, with no scattering calculated and the anharmonicity guessed from Poisson's ratio. In our test on 51 measured crystals, with r²SCAN's elastic constants, Slack's was typically off by a factor of 2.6, either way. The ground state's own program gives the stresses. Our own scripts fit the elastic constants to them, and apply the published formulas.", "caveats": ["Our PAW files hold the 4f electrons of Tm in the core, as those of a trivalent ion, so its 4f moments and levels are left out unless a method treats that shell by name."]}, "structure": {"cell": {"a": 3.65}, "sites": [["Tm", "1a", 0, 0, 0], ["Cd", "1b", 0.5, 0.5, 0.5]], "relaxed_in": "vdW-DF3-opt2", "starting_structure": "a measured one from the Crystallography Open Database"}, "values": {"longitudinal_sound_speed_of_a_polycrystal_in_km/s": 3.32, "shear_sound_speed_of_a_polycrystal_in_km/s": 1.75, "Debye_mean_of_the_sound_speeds_in_km/s": 1.91, "highest_sound_speed_in_any_direction_in_km/s": 3.69, "lowest_sound_speed_in_any_direction_in_km/s": 1.21, "acoustic_impedance_of_a_polycrystal_in_MRayl": 31.9, "Debye_temperature_from_the_elastic_constants_in_K": 196, "least_lattice_thermal_conductivity_at_300_K_by_Cahill's_model_in_W/(m_K)": 0.44, "lattice_thermal_conductivity_at_300_K_by_Slack's_formula_in_W/(m_K)": null}, "notes_on_the_results": {"notes": ["Sound, from the elastic constants by VASP's vdW-DF3-opt2: in a polycrystal 3.32 km/s lengthwise and 1.75 in shear, from a bulk modulus of 66.9 GPa, a shear modulus of 29.4 GPa and a density of 9.61 g/cm³. Its acoustic impedance is 31.9 MRayl.", "The three waves' speeds in km/s are 2.98, 2.24 and 2.24 along a. Over all directions they range from 1.21 to 3.69.", "Debye temperature: 196 K, from a mean speed of 1.91 km/s, which is over the single crystal's directions and weights the slowest waves most.", "Cahill's model gives 0.44 W/(m K) at 300 K for the conductivity that its lattice would have as a glass, which is roughly the least that it could have.", "In vdW-DF3-opt2 it is a metal, whose electrons carry and scatter heat, so Slack's estimate is left out."]}, "run_times": {"this_calculation": ["The learned potential PET-OMat, finite-difference Hessian to precondition DFT's relaxation, 2 runs (2 atoms): 1 to 2 s each on 4 vCPUs (Intel Xeon).", "VASP, vdW-DF3-opt2 relaxation in a fixed cell for the elastic constants, 2 runs (2 atoms, 22×22×22 k-mesh, 1 step): 2.1 to 2.8 min each on 16 vCPUs (AMD EPYC).", "Together these used 79 vCPU-minutes."]}}